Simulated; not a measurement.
{"formula": "Zr11Sb18", "space_group": "I-42d", "property": "plasma frequency and Fermi velocity", "method": {"name": "r²SCAN", "program": "The DFT code and BoltzTraP2 26.3.1", "known_error": "In our tests on 28 metals, its plasma frequencies missed the measured ones by 13% in the median and were mostly too high, most of all in the magnets Fe and FeSn, at 1.7 and 2.6 times the measured."}, "notes": ["BoltzTraP2 interpolated the bands from 51 irreducible k-points. The sums over the Fermi surface are at 300 K, without spin–orbit coupling. The plasma frequency is Drude's, unscreened. All electrons are taken to have one mean free path λ, which isn't calculated. Correlations that make electrons heavier are left out."], "values": {"plasma_frequency_eV": 2.34, "rms_fermi_velocity_1e5_m_per_s": 4.26, "resistivity_times_mean_free_path_1e-16_ohm_m2": 41.9, "lowest_plasma_frequency_eV": 0.88, "highest_plasma_frequency_eV": 2.79, "resistivity_times_mean_free_path_along_best_axis_1e-16_ohm_m2": 29.4, "resistivity_times_mean_free_path_along_worst_axis_1e-16_ohm_m2": 268}, "structure": {"cell": {"a": 6.823, "c": 60.42}, "sites": [["Zr", "4a", 0, 0, 0], ["Zr", "8c", 0, 0, 0.0889], ["Zr", "8c", 0, 0, 0.1834], ["Zr", "8c", 0, 0, 0.2739], ["Zr", "8c", 0, 0, 0.363], ["Zr", "8c", 0, 0, 0.452], ["Sb", "8d", 0.1596, 0.25, 0.125], ["Sb", "16e", 0.1544, 0.2039, 0.4039], ["Sb", "16e", 0.1565, 0.7249, 0.4849], ["Sb", "16e", 0.1576, 0.6806, 0.2077], ["Sb", "16e", 0.1608, 0.1674, 0.6808]], "relaxed_in": "r²SCAN", "starting_structure": "a measured one from the Crystallography Open Database"}, "ground_state": {"method": "r²SCAN", "program": "dft", "energy_above_hull_meV_per_atom": 23, "magnetic_order": "none"}, "notes_on_the_results": {"notes": ["The plasma frequency is 2.79 eV in the ab plane and 0.88 along c, with a root mean square of 2.34. On their own k-mesh, these sums have 0.28 states per eV and atom at the Fermi level.", "The resistivity times λ is 29.4 × 10⁻¹⁶ Ω m² in the ab plane and 268 along c, with a harmonic mean of 41.9."]}, "run_times": {"this_property": ["r²SCAN single point with band energies, 5 runs (58 atoms, 49 k-points): from 46 s (bands at 10 k-points) to 23 min (bands at 320 k-points) on 16 vCPUs, summing to 39 min.", "BoltzTraP2, band interpolation and Boltzmann transport, 3 runs (58 atoms, 21 bands): from 2 s (10 irreducible k-points) to 2 s (51 irreducible k-points) on 4 vCPUs (AMD EPYC), summing to 6 s.", "Together these used 10 vCPU-hours."]}}